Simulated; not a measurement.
{"formula": "InRh2Te3", "space_group": "P-3m1", "property": "Bader charges", "method": {"name": "r²SCAN, with Bader's analysis of the density", "program": "our DFT code", "known_error": "In our tests on over 100 crystals, our DFT code's and VASP's mean charges of an element differed by 0.01 e in the median, and by about 0.3 e at most, in perchlorates, where our DFT code's match a calculation with all the electrons."}, "notes": ["Sites are numbered by element in the order of the structure's list, and are given only where an element's atoms differ by 0.05 e or more.", "A Bader charge is not an oxidation state: in a salt it's usually smaller, and in an alloy it also counts how the atoms share the space.", "Our own script averages the atoms' charges, and gives any maximum of the density on a bond between two like atoms of a non-metal or metalloid to those atoms.", "Electrons between the atoms, as in an electride, count as an atom's unless the density has a maximum there.", "The values leave out spin–orbit coupling."], "structure": {"cell": {"a": 7.716, "c": 5.567}, "sites": [["In", "2d", "1/3", "2/3", 0.2911], ["Rh", "1a", 0, 0, 0], ["Rh", "3e", 0.5, 0, 0], ["Te", "6i", 0.1712, 0.8288, 0.7472]], "relaxed_in": "r²SCAN", "starting_structure": "a calculated one from the Alexandria database"}, "values": {"mean_charges_e": {"In": 0.7, "Rh": -0.33, "Te": -0.01}, "charges_of_unlike_sites_e": {"Rh1": -0.14, "Rh2": -0.4}, "mean_basin_volumes_Å3": {"In": 21.9, "Rh": 18.9, "Te": 28.0}}, "ground_state": {"method": "r²SCAN", "program": "our DFT code", "energy_above_hull_meV_per_atom": 89, "magnetic_order": "none"}, "run_times": {"this_property": ["Our DFT code, r²SCAN single point with Bader charges (12 atoms, 432 k-points): 14 s on 16 vCPUs (AMD EPYC)."]}}